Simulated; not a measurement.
{"formula": "PdTeS", "space_group": "P3m1", "property": "one free layer's structure and bands, and the energy to peel it off the crystal", "method": {"name": "r²SCAN+rVV10", "program": "dft", "known_error": "In our tests its exfoliation energies lay within the wide scatter of measurements for three crystals and 35% under the one measurement for a fourth, the gaps of 11 monolayers were on average a fifth narrower than tunnelling spectra give on a substrate (which itself narrows them), and the ionisation energies of three dichalcogenides were within 0.15 eV of the usual values on a substrate, so that with the narrow gaps their affinities came out 0.4 to 0.6 eV too large, while wide-gap BN's ionisation energy was 1.5 eV too small."}, "notes": ["Energies are for each Å² that the layer has in the crystal.", "A layer's two faces differ, and the crystal's layers all point one way, so the free layer's energy includes that of the field across it, which the crystal lacks.", "The layer is polar, so its ionisation energies and affinities are for its lower face and then its upper one, by the heights in its structure.", "The layer's values leave out spin–orbit coupling, which can narrow a gap by several tenths of an eV, and move its edges, where they have Te states.", "The shortest contact between the crystal's layers is Te–S.", "The layer was relaxed with about 14 Å of vacuum between its images, keeping its symmetry, and wasn't tested for distortions or unstable vibrations. Its cell is converged to about 0.3% by its stress, with any steps made between relaxations in fixed cells.", "The space group and the ground state are the bulk crystal's, as are the sizes of the errors in the later notes, though their warnings about the method hold for the layer too."], "caution": "Some of these results are doubtful; see the notes after them.", "values": {"exfoliation_energy_meV_per_Å2": 46.9, "exfoliation_energy_meV_per_atom": 198, "layer_band_gap_eV": 0.44, "layer_gap_is_direct": false, "layer_least_direct_gap_eV": 1.01, "layer_valence_top_at": "Γ", "layer_conduction_bottom_at": "K", "layer_ionisation_energy_eV": [6.39, 4.82], "layer_electron_affinity_eV": [5.95, 4.38], "layer_step_in_vacuum_level_eV": 1.57, "layer_magnetic_order": "none", "layer_thickness_between_outermost_nuclei_Å": 2.66, "layer_strain_when_freed_percent": -2.0, "layer_spacing_in_the_crystal_Å": 4.84, "shortest_contact_between_layers_Å": 3.12}, "structure": {"free_layer": {"layer_group_in_its_standard_setting": "p3m1", "cell": {"a": 3.744, "b": 3.744, "gamma": 120.0}, "columns": ["element", "x", "y", "height_Å"], "atoms": [["Pd", 0.0, 0.0, -0.132], ["Te", 0.6667, 0.3333, 1.328], ["S", 0.3333, 0.6667, -1.328]], "relaxed_in": "r²SCAN+rVV10"}, "bulk_crystal": {"cell": {"a": 3.82, "c": 4.837}, "sites": [["Pd", "1a", 0, 0, 0], ["Te", "1b", "1/3", "2/3", 0.2992], ["S", "1c", "2/3", "1/3", 0.7559]], "relaxed_in": "r²SCAN+rVV10", "starting_structure": "a calculated one from the Alexandria database"}}, "ground_state": {"method": "r²SCAN+rVV10", "program": "dft", "energy_above_hull_meV_per_atom": 54, "magnetic_order": "none"}, "notes_on_the_results": {"notes": ["Where the edges lie is less sure than the gap, since other valleys may come close.", "The layer's gap in HSE06 isn't given, since that is set up only for a layer with a gap of its own whose two faces' vacuum levels differ by under 0.5 eV.", "In the DFT code's r²SCAN+rVV10, with no dipole correction, the layer's gap is 0.24 eV with spin–orbit coupling and 0.44 eV without. Without the dipole correction, the field of the layer's images can move both these results, so neither can be set against the 0.44 eV that it has with that correction.", "The gap with spin–orbit coupling isn't given as a value, since its run lacks a dipole correction."]}, "run_times": {"this_property": ["r²SCAN+rVV10 single point, 8 runs (3 atoms): from 7 s (98 k-points, cell with vacuum) to 68 s (3,150 k-points) on 4 vCPUs (Intel Xeon), summing to 4.5 min.", "r²SCAN+rVV10 single point (3 atoms, 3,150 k-points): 23 s on 16 vCPUs (Intel Xeon).", "r²SCAN+rVV10 relaxation in a fixed cell, 3 runs (3 atoms, 225 k-points, cell with vacuum): from 18 s (4 steps) to 30 s (5 steps) on 4 vCPUs (Intel Xeon), summing to 70 s.", "r²SCAN+rVV10 single point with band energies, 4 runs (3 atoms, 81 k-points, cell with vacuum): from 18 s (bands at 81 k-points) to 24 s (bands at 96 k-points) on 4 vCPUs (Intel Xeon), summing to 83 s.", "r²SCAN+rVV10+SOC single point with band energies (3 atoms, 98 k-points, bands at 12 k-points, cell with vacuum): 25 s on 4 vCPUs (Intel Xeon).", "r²SCAN+rVV10+SOC single point with band energies (3 atoms, 98 k-points, with a search for the band edges over many further k-points, cell with vacuum): 5 s on 16 vCPUs (AMD EPYC).", "Together these used 37 vCPU-minutes."]}}